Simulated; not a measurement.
{"material": "amorphous SiO₂/largely crystalline HfO₂ with an oxide layer of 75% Nb and 25% Ac", "family": "dipole layers between amorphous silica and largely crystalline hafnia", "design": {"dopant": "Ac", "codopant": "Nb", "share": 75}, "added_cations_1e14_per_cm2": {"Ac": 1.81, "Nb": 5.44}, "method": "Learned potentials made this structure. NEP89 quenched the two films, and PET-MAD relaxed them, and then, with every mass set to 25 u, melted the middle of the stack at 5000 K, held it at 3200 K for 4.5 ps, cooled it to 1400 K in 9 ps and then to 100 K, and relaxed it. r²SCAN at 500 eV (PAW, Γ point, dipole correction) then relaxed it for up to 12 steps, towards 0.12 eV/Å. Atoms tagged 0 stayed where the potentials put them, and those tagged 2 moved as one body. The undoped stacks' and crystalline oxides' values were calculated beforehand in the DFT code, with the same PAW files. A threshold shift is the vacuum step of a blank, which is the same stack with a layer of HfO₂, less this stack's.", "check_against_measurements": "This method missed its check: for six elements, differences between mean shifts were 0.32 V off, where 0.25 was allowed and predicting no change gives 0.44. That supports a large change's direction, and not its size. The other quantities are unchecked. No measured shift was compared for Ac. No measured shift was compared for Nb.", "limits": "There is no silicon channel, gate metal or fixed charge, and the layer was put at the interface by hand. The potentials have no explicit long-range electrostatics. PET-MAD's energies favour large dipoles more than r²SCAN's do, so it probably exaggerates differences between layers. The slab's free faces can set its gap. The melt's height is fixed by an assumed volume for each oxide, which the added thickness mostly repeats.", "note": "This is one small glass. Its step scatters from glass to glass by 0.6 to 1.2 V, depending on the layer, so only the mean of many is a prediction. A state's shares are as the DFT code divides it among the atoms, and another division would give other shares.", "zero_of_the_shifts": "The blank only adds HfO₂ to HfO₂, which should shift nothing, yet its vacuum step lies 0.26 ± 0.05 V from that of the stack with no layer, for an unknown cause. So the zero of these shifts is unsure by about that much, and those from the blank were mostly more negative than the measured ones. This layer's mean shift is negative from the blank and positive from the stack with no layer, so the calculation doesn't show which way it moves a threshold.", "threshold_shift_of_all_cells_V": {"mean": -0.181, "standard_error": 0.074, "cells": 128, "mean_from_the_stack_with_no_layer": 0.084}, "r2SCAN": {"vacuum_step_hafnia_less_silica_eV": -2.092, "slab_gap_eV": 2.609, "highest_filled_state_shares": {"O": 0.94, "Si": 0.04, "Hf": 0.01, "Nb": 0.0, "Ac": 0.01}, "lowest_empty_state_shares": {"O": 0.32, "Si": 0.0, "Hf": 0.07, "Nb": 0.61, "Ac": 0.0}, "threshold_shift_V": 0.412, "largest_force_left_eV_per_angstrom": 0.117, "dopants": {"Ac": {"effective_coordination_number": 5.49, "oxygen_bond_angstrom": 2.522, "share_of_its_oxygens_on_Si": 0.42, "share_of_its_oxygens_on_Hf": 0.58}, "Nb": {"effective_coordination_number": 4.5, "oxygen_bond_angstrom": 1.898, "share_of_its_oxygens_on_Si": 0.12, "share_of_its_oxygens_on_Hf": 0.77}}, "Si_O_Si_bridges": 44, "oxygens_on_one_Si": 8, "O_O_bonds": 0}, "structure_from_the_learned_potentials": {"cell_angstrom": [10.5, 10.5, 30.0], "elements": "O O Si O O Si O Si Si O O O Si O O O O O O O O O O Si O O O O O Si Si O Si Si O O O O Si O O O O Si Si O Si Si Si O O Si Si O Si O O O Si O O O Si O Si O O Si O O O Si O O Hf O O O Hf O Hf O O O O O O Hf O O Hf O O O O O Hf O Hf O Hf O Hf O Hf Hf O Hf Hf Hf O Hf O O Hf O O Hf O Hf O Hf O O O O O O O O Hf Hf O Hf O O O O Hf O Hf O O O O Nb O O Nb O Nb O O O O Nb O Ac O Ac O O O O O O Nb O O Nb", "tags": "10111001000001111011110001100110010111100010001010000010110100100001101012122121121112211211112112221122221222212121212211221221111211122221121211111111111111111111111111", "positions_angstrom": [[6.832, 7.649, 11.522], [4.267, 9.809, 8.899], [3.112, 1.666, 11.762], [10.138, 3.069, 13.802], [1.719, 1.993, 12.507], [1.011, 0.326, 6.852], [6.202, 9.382, 6.979], [8.555, 0.581, 11.93], [4.406, 6.244, 7.321], [1.91, 1.123, 5.75], [3.037, 5.492, 7.711], [6.726, 3.792, 5.291], [10.164, 8.204, 6.739], [1.062, 6.365, 10.168], [8.491, 0.142, 13.493], [3.626, 0.262, 12.42], [8.527, 3.91, 11.415], [7.624, 4.59, 7.709], [2.26, 9.369, 10.586], [7.335, 1.527, 11.424], [5.706, 4.961, 12.19], [2.946, 1.308, 10.161], [8.337, 10.475, 7.969], [10.288, 6.881, 9.281], [7.386, 8.302, 9.018], [1.91, 3.974, 9.449], [8.529, 9.7, 11.04], [5.408, 3.419, 7.573], [9.9, 5.67, 8.275], [3.052, 9.305, 11.993], [5.684, 8.142, 12.616], [10.489, 1.35, 7.557], [3.357, 1.663, 6.277], [1.665, 4.944, 10.722], [8.288, 2.269, 6.638], [0.595, 4.135, 11.642], [3.031, 5.201, 11.561], [4.118, 2.87, 12.064], [7.972, 8.283, 10.518], [9.252, 4.658, 5.787], [2.946, 2.609, 7.558], [0.332, 9.541, 6.126], [4.284, 8.29, 11.838], [2.288, 4.052, 7.886], [7.985, 3.82, 6.319], [8.599, 2.178, 9.273], [7.765, 2.84, 10.529], [4.647, 9.438, 7.358], [2.817, 10.366, 9.41], [0.233, 6.815, 6.104], [1.908, 10.267, 8.076], [6.268, 4.406, 8.562], [8.918, 1.454, 7.876], [4.84, 5.424, 5.955], [0.266, 2.698, 12.351], [10.433, 8.205, 8.353], [2.094, 8.854, 13.246], [6.45, 3.601, 9.918], [7.622, 9.087, 7.633], [9.154, 7.156, 10.457], [4.16, 0.255, 6.505], [5.475, 5.844, 8.529], [7.601, 9.425, 14.138], [4.175, 7.852, 7.111], [10.364, 5.351, 6.742], [8.543, 8.26, 6.58], [1.026, 4.237, 6.885], [4.226, 4.465, 12.444], [3.511, 8.06, 15.87], [4.233, 2.712, 5.361], [9.908, 1.464, 11.7], [5.255, 3.833, 5.976], [9.878, 10.311, 17.028], [6.846, 0.738, 24.649], [8.932, 0.976, 18.397], [6.849, 4.238, 24.658], [1.595, 0.736, 24.649], [8.291, 0.909, 20.498], [2.89, 9.478, 24.28], [9.676, 5.965, 19.763], [7.65, 6.282, 20.696], [9.616, 2.486, 22.89], [5.737, 0.708, 21.024], [7.073, 2.189, 18.614], [5.616, 4.208, 20.994], [9.288, 7.738, 24.701], [6.894, 5.984, 22.697], [6.728, 2.448, 20.558], [3.4, 2.717, 17.073], [6.891, 9.488, 22.692], [1.248, 6.017, 20.399], [0.798, 0.813, 21.091], [5.706, 7.353, 21.011], [5.082, 0.545, 16.826], [6.895, 2.494, 22.695], [6.956, 6.003, 18.885], [4.447, 5.809, 20.366], [1.643, 5.982, 22.697], [2.893, 2.482, 24.283], [6.847, 7.739, 24.65], [7.254, 9.747, 20.653], [0.706, 3.563, 16.151], [8.142, 9.484, 24.275], [4.363, 9.48, 22.89], [0.229, 0.736, 23.175], [8.143, 2.484, 24.279], [1.221, 4.426, 18.753], [8.143, 5.985, 24.282], [2.892, 5.98, 24.284], [0.228, 7.735, 23.176], [4.036, 7.732, 24.707], [3.286, 0.572, 17.8], [4.041, 4.23, 24.709], [7.269, 9.864, 18.54], [5.477, 7.732, 23.179], [0.489, 7.762, 21.135], [4.365, 5.982, 22.896], [7.573, 6.114, 16.986], [1.595, 7.732, 24.652], [0.232, 4.235, 23.18], [0.33, 4.182, 21.081], [3.082, 7.57, 18.113], [9.287, 0.732, 24.7], [9.614, 9.486, 22.884], [2.926, 7.323, 20.204], [4.035, 0.727, 24.702], [1.645, 2.492, 22.696], [8.785, 7.693, 17.361], [2.381, 0.226, 15.963], [8.702, 2.056, 16.604], [4.546, 6.153, 15.303], [5.482, 4.234, 23.183], [8.714, 4.41, 17.604], [1.643, 2.652, 20.539], [2.935, 1.62, 19.448], [4.368, 2.484, 22.896], [1.641, 9.483, 22.693], [9.291, 4.233, 24.703], [5.477, 0.732, 23.177], [7.559, 3.253, 14.559], [1.223, 9.484, 20.46], [1.598, 4.235, 24.657], [8.159, 7.95, 14.073], [9.615, 5.985, 22.893], [3.919, 4.746, 14.057], [9.212, 3.481, 15.406], [7.16, 9.957, 15.656], [4.232, 5.993, 18.434], [9.527, 4.149, 19.26], [2.85, 4.573, 20.684], [6.112, 9.384, 17.138], [1.096, 7.194, 18.406], [5.988, 5.07, 16.127], [8.183, 3.994, 20.541], [6.058, 7.59, 16.606], [2.128, 4.102, 17.084], [8.806, 5.359, 15.363], [7.804, 5.523, 12.93], [5.464, 7.072, 13.811], [6.153, 2.64, 16.381], [2.755, 5.724, 16.401], [2.012, 9.589, 18.557], [6.177, 9.526, 13.275], [10.313, 2.326, 19.134], [10.009, 9.613, 19.384], [4.427, 9.171, 18.212], [2.162, 9.116, 15.122], [0.744, 8.337, 15.915], [8.272, 8.083, 20.799], [10.295, 8.627, 17.697]]}, "structure_after_r2SCAN": {"cell_angstrom": [10.5, 10.5, 30.0], "elements": "O O Si O O Si O Si Si O O O Si O O O O O O O O O O Si O O O O O Si Si O Si Si O O O O Si O O O O Si Si O Si Si Si O O Si Si O Si O O O Si O O O Si O Si O O Si O O O Si O O Hf O O O Hf O Hf O O O O O O Hf O O Hf O O O O O Hf O Hf O Hf O Hf O Hf Hf O Hf Hf Hf O Hf O O Hf O O Hf O Hf O Hf O O O O O O O O Hf Hf O Hf O O O O Hf O Hf O O O O Nb O O Nb O Nb O O O O Nb O Ac O Ac O O O O O O Nb O O Nb", "tags": "10111001000001111011110001100110010111100010001010000010110100100001101012122121121112211211112112221122221222212121212211221221111211122221121211111111111111111111111111", "positions_angstrom": [[6.818, 7.625, 11.498], [4.267, 9.809, 8.899], [3.091, 1.64, 11.74], [10.161, 3.119, 13.734], [1.705, 2.058, 12.431], [1.011, 0.326, 6.852], [6.202, 9.382, 6.979], [8.557, 0.556, 11.912], [4.406, 6.244, 7.321], [1.91, 1.123, 5.75], [3.037, 5.492, 7.711], [6.726, 3.792, 5.291], [10.164, 8.204, 6.739], [1.087, 6.385, 10.147], [8.479, 0.123, 13.478], [3.539, 0.226, 12.437], [8.565, 3.814, 11.431], [7.624, 4.59, 7.709], [2.254, 9.335, 10.558], [7.32, 1.478, 11.4], [5.728, 4.921, 12.135], [2.944, 1.283, 10.147], [8.337, 10.475, 7.969], [10.288, 6.881, 9.281], [7.386, 8.302, 9.018], [1.906, 3.961, 9.44], [8.546, 9.668, 11.038], [5.408, 3.419, 7.573], [9.9, 5.67, 8.275], [3.024, 9.256, 11.974], [5.675, 8.074, 12.609], [10.489, 1.35, 7.557], [3.357, 1.663, 6.277], [1.677, 4.954, 10.691], [8.288, 2.269, 6.638], [0.573, 4.185, 11.594], [3.058, 5.155, 11.514], [4.163, 2.792, 12.036], [7.968, 8.26, 10.515], [9.252, 4.658, 5.787], [2.946, 2.609, 7.558], [0.332, 9.541, 6.126], [4.281, 8.27, 11.837], [2.288, 4.052, 7.886], [7.985, 3.82, 6.319], [8.599, 2.178, 9.273], [7.754, 2.804, 10.525], [4.647, 9.438, 7.358], [2.815, 10.347, 9.401], [0.233, 6.815, 6.104], [1.908, 10.267, 8.076], [6.268, 4.406, 8.562], [8.918, 1.454, 7.876], [4.84, 5.424, 5.955], [0.232, 2.735, 12.266], [10.433, 8.205, 8.353], [2.047, 8.717, 13.17], [6.464, 3.592, 9.908], [7.622, 9.087, 7.633], [9.153, 7.135, 10.454], [4.16, 0.255, 6.505], [5.475, 5.844, 8.529], [7.642, 9.351, 14.09], [4.175, 7.852, 7.111], [10.364, 5.351, 6.742], [8.543, 8.26, 6.58], [1.026, 4.237, 6.885], [4.258, 4.401, 12.372], [3.462, 7.877, 15.792], [4.233, 2.712, 5.361], [9.913, 1.432, 11.687], [5.255, 3.833, 5.976], [9.81, 9.996, 16.918], [6.903, 0.441, 24.526], [8.875, 0.74, 18.202], [6.906, 3.94, 24.536], [1.652, 0.439, 24.527], [8.322, 0.671, 20.33], [2.947, 9.181, 24.158], [9.709, 5.664, 19.681], [7.721, 5.957, 20.616], [9.673, 2.188, 22.767], [5.806, 0.394, 20.915], [6.988, 1.884, 18.438], [5.666, 3.912, 20.876], [9.344, 7.44, 24.579], [6.951, 5.687, 22.574], [6.751, 2.149, 20.396], [3.397, 2.458, 16.915], [6.948, 9.19, 22.569], [1.314, 5.726, 20.288], [0.832, 0.536, 20.969], [5.742, 7.056, 20.909], [5.013, 0.22, 16.64], [6.952, 2.197, 22.572], [6.873, 5.66, 18.871], [4.549, 5.529, 20.157], [1.7, 5.685, 22.574], [2.95, 2.184, 24.16], [6.904, 7.442, 24.528], [7.347, 9.463, 20.531], [0.708, 3.312, 16.078], [8.199, 9.187, 24.153], [4.42, 9.183, 22.767], [0.286, 0.438, 23.053], [8.2, 2.186, 24.157], [1.248, 4.169, 18.632], [8.2, 5.687, 24.159], [2.948, 5.682, 24.162], [0.285, 7.437, 23.053], [4.093, 7.434, 24.584], [3.269, 0.295, 17.67], [4.098, 3.933, 24.586], [7.255, 9.589, 18.45], [5.534, 7.435, 23.056], [0.552, 7.469, 21.026], [4.422, 5.685, 22.774], [7.502, 5.803, 16.958], [1.652, 7.434, 24.529], [0.289, 3.938, 23.057], [0.384, 3.873, 20.962], [3.069, 7.324, 17.989], [9.344, 0.435, 24.578], [9.671, 9.189, 22.761], [2.99, 7.001, 20.066], [4.092, 0.429, 24.58], [1.702, 2.194, 22.573], [8.714, 7.382, 17.382], [2.253, -0.027, 15.904], [8.687, 1.842, 16.461], [4.556, 5.978, 15.244], [5.539, 3.937, 23.061], [8.708, 4.132, 17.526], [1.703, 2.366, 20.426], [2.973, 1.352, 19.318], [4.425, 2.187, 22.773], [1.698, 9.186, 22.57], [9.348, 3.936, 24.58], [5.534, 0.435, 23.054], [7.612, 3.129, 14.431], [1.219, 9.204, 20.326], [1.655, 3.937, 24.535], [8.263, 7.91, 13.949], [9.672, 5.688, 22.77], [3.913, 4.63, 13.978], [9.205, 3.35, 15.345], [7.194, 9.786, 15.636], [4.247, 5.755, 18.232], [9.588, 3.847, 19.142], [2.922, 4.294, 20.53], [6.084, 9.128, 17.046], [1.089, 6.949, 18.339], [5.968, 4.802, 16.024], [8.235, 3.661, 20.414], [6.039, 7.336, 16.519], [2.152, 3.864, 16.957], [8.78, 5.239, 15.363], [7.872, 5.525, 12.896], [5.478, 6.983, 13.789], [6.092, 2.298, 16.043], [2.724, 5.504, 16.272], [1.996, 9.321, 18.442], [6.185, 9.45, 13.284], [10.33, 2.037, 18.96], [9.991, 9.306, 19.305], [4.415, 8.922, 18.142], [2.054, 8.87, 15.054], [0.677, 8.01, 15.843], [8.306, 7.768, 20.732], [10.236, 8.322, 17.617]]}, "run_times": ["melt and quench of 2 cells with the learned potential PET-MAD, 64 runs (170 atoms): 3,037 to 6,193 s each on 4 vCPUs (AMD EPYC, Intel Xeon).", "r²SCAN relaxation, 128 runs (170 atoms): 350 to 2,711 s each on 16 vCPUs (AMD EPYC, Intel Xeon).", "HSE06 single point, 4 runs (170 atoms): 1,071 to 3,193 s each on 16 vCPUs (AMD EPYC, Intel Xeon)."]}